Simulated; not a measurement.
{"formula": "HAsO3", "space_group": "P2_1/c", "property": "orbital make-up of the electronic states", "method": {"name": "r²SCAN+rVV10, with Löwdin's projections of the states", "program": "our DFT code", "known_error": "In our tests on 61 crystals, our DFT code and VASP agreed within 0.05 eV on a centre and 1 point on a share nine times in ten, but another choice of orbitals often changes a share by 10 to 60% of itself, and typically moves a centre by 0.1 eV, or by 0.3 for an early metal's d and 0.7 for a metal's p."}, "notes": ["Our DFT code projects the states on free atoms' orbitals, made orthogonal by Löwdin's method, and our own script averages over energy, so counts and shares are approximate.", "A shell's centre is the mean energy of the middle 80% of its filled states, over all its element's atoms, and its marks are the means around their 10% and 90% points. Its count includes its share of the bonds, so a formally empty shell has one too.", "What a shell has below the lowest energy that is counted, as in the 2s bands of N, O and F, is left out, so its count can be short.", "Energies are from the valence-band top, and states are counted down to −12 eV, or −17 for As 4s. A shell may have gaps between its marks, so its centre is a mean and needn't be a level. Weight in a distant band can pull a mark far out, and the centre too.", "The shares of the highest filled and the lowest empty state are means over any states that are degenerate with them. Those within 0.3 eV can differ, since a flatter band nearby can outweigh that state.", "The rest of the states lies in shells that aren't named, such as most elements' outer s, or in no orbital, as between the atoms.", "The remaining notes are on the crystal's structure and ground state.", "The gap in r²SCAN+rVV10 is typically 20 to 30% too narrow, by our tests."], "structure": {"cell": {"a": 6.104, "b": 8.129, "c": 5.019, "beta": 111.29}, "sites": [["H", "4e", 0.1501, 0.0736, 0.2473], ["As", "4e", 0.2553, 0.6881, 0.9087], ["O", "4e", 0.0592, 0.6974, 0.5177], ["O", "4e", 0.2437, 0.0213, 0.4306], ["O", "4e", 0.4455, 0.7044, 0.2854]], "relaxed_in": "r²SCAN+rVV10", "starting_structure": "a calculated one from the Alexandria database"}, "values": {"filled_shells": {"H 1s": {"electrons_per_atom": 0.3, "centre_eV": -6.09, "lower_mark_eV": -9.0, "upper_mark_eV": -2.7}, "As 4s": {"electrons_per_atom": 0.7, "centre_eV": -8.98, "lower_mark_eV": -10.4, "upper_mark_eV": -6.3}, "As 4p": {"electrons_per_atom": 1.2, "centre_eV": -4.65, "lower_mark_eV": -6.5, "upper_mark_eV": -2.2}, "O 2p": {"electrons_per_atom": 4.9, "centre_eV": -2.2, "lower_mark_eV": -6.4, "upper_mark_eV": -0.2}}, "shares_within_0.3_eV_of_the_valence_band_top_percent": {"O 2p": 98, "the rest": 2}, "shares_within_0.3_eV_of_the_conduction_band_bottom_percent": {"As 4s": 39, "O 2p": 30, "H 1s": 11, "As 4p": 1, "the rest": 19}, "shares_of_the_highest_filled_state_percent": {"O 2p": 98, "the rest": 2}, "shares_of_the_lowest_empty_state_percent": {"As 4s": 39, "O 2p": 28, "H 1s": 12, "the rest": 20}}, "ground_state": {"method": "r²SCAN+rVV10", "program": "our DFT code", "energy_above_hull_meV_per_atom": 35, "magnetic_order": "none"}, "run_times": {"this_property": ["Our DFT code, r²SCAN+rVV10 single point with density of states (20 atoms, 90 k-points, 840-point k-mesh for the density of states): 45 s on 16 vCPUs (Intel Xeon)."]}}